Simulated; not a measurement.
{"formula": "CsRb3Au4", "space_group": "R-3m", "property": "band gap", "method": {"name": "HSE06, without phonons or spin–orbit coupling, but for the values that name the coupling", "program": "dft", "known_error": "In our tests on 27 semiconductors to which it gave under 1 eV, HSE06 missed the measured gap by 0.2 eV on average."}, "notes": ["The change that spin–orbit coupling makes to the gap is from HSE06 made self-consistent with it.", "Coordinates of k are in the reciprocal axes of the conventional cell."], "values": {"band_gap_eV": 0.55, "gap_type": "indirect", "valence_top_at": "Γ", "conduction_bottom_at": "zone-boundary point k = (0, 0.5, 1)", "least_direct_gap_eV": 1.8, "least_direct_gap_at": "Γ", "band_gap_with_spin_orbit_eV": 0.52, "least_direct_gap_with_spin_orbit_eV": 1.37}, "structure": {"cell": {"a": 5.859, "c": 28.746}, "sites": [["Cs", "3a", 0, 0, 0], ["Rb", "3b", 0, 0, 0.5], ["Rb", "6c", 0, 0, 0.2497], ["Au", "6c", 0, 0, 0.1271], ["Au", "6c", 0, 0, 0.3775]], "relaxed_in": "r²SCAN", "starting_structure": "a calculated one from the Alexandria database"}, "ground_state": {"method": "r²SCAN", "program": "dft", "energy_above_hull_meV_per_atom": 24, "band_gap_eV": 0.75, "band_gap_with_spin_orbit_eV": 0.71, "magnetic_order": "none"}, "run_times": {"this_property": ["HSE06 single point, 2 runs (8 atoms): 10 s (16 k-points) and 15 s (64 k-points) on 16 vCPUs (Intel Xeon).", "HSE06+SOC single point (8 atoms, 16 k-points): 54 s on 16 vCPUs (Intel Xeon).", "Together these used 21 vCPU-minutes."]}}